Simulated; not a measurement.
{"formula": "Mg2SiO4", "space_group": "P-3m1", "property": "point defect", "of": {"defect": "interstitial O"}, "method": {"name": "r²SCAN supercell at one k-point, searched from several starting structures in PBEsol, corrected for its size, and set against HSE06's band edges", "program": "VASP 6.6.1, with our DFT code for the band edges and the permittivity, and pydefect 0.10.1 for the correction", "known_error": "This sort of defect wasn't checked systematically, but donors' levels deeper than 0.1 eV were 0.4 eV from measured ones on average, and anion vacancies' 0.6 eV; formation energies were 0.5 eV off for Schottky and Frenkel pairs, nearly all in halides, and a like calculation of neutral oxygen vacancies was 0.8 eV off."}, "notes": ["Charges from +2 to −2 were calculated, in a supercell of 84 atoms whose images lie 9.6 Å apart. There, at one mean-value k-point, away from Γ, VASP relaxed 17 defect structures with PBEsol, and then, with r²SCAN, the best at each charge that the defect held. A relaxation stops, often at its first step in the second functional, once it is predicted to gain under 4 meV more in the first or 8 meV in the second, and that gain is counted. One that runs out of steps may have up to 50 meV left. The size correction (after Kumagai and Oba) uses a static permittivity of 6.7 to 7.9 by axis.", "Each charge's spin was chosen at a k-point that splits degenerate levels, and in PBEsol unless another came close there, so a higher one may be the true one. Only its likeliest places were calculated, so a lower one may have been missed. Only the nearest neighbours are listed, so longer bonds may be left out.", "The remaining notes are on the crystal's structure and ground state.", "A real form can lie above another if it is made at high pressure or temperature. DFT can also misrank two forms, as r²SCAN puts rutile above anatase, and hcp Co above bcc.", "The gap in r²SCAN is typically 20 to 30% too narrow, by our tests."], "caution": "Some of these results are doubtful; see the notes after them.", "values": {"stable_charges": null, "transition_levels": null, "formation_energy_with_fermi_level_at_valence_band_top_eV": null, "formation_energy_with_fermi_level_in_mid_gap_eV": null}, "structure": {"cell": {"a": 5.939, "c": 4.777}, "sites": [["Mg", "1a", 0, 0, 0], ["Mg", "3f", 0.5, 0, 0.5], ["Si", "2d", "1/3", "2/3", 0.073], ["O", "2d", "1/3", "2/3", 0.735], ["O", "6i", 0.1884, 0.8116, 0.2232]], "relaxed_in": "r²SCAN", "starting_structure": "a calculated one from the Materials Project"}, "ground_state": {"method": "r²SCAN", "program": "our DFT code", "energy_above_hull_meV_per_atom": 66, "magnetic_order": "none"}, "notes_on_the_results": {"notes": ["The band edges are HSE06's, by our DFT code, 6.7 eV apart. Aligned by the mean electrostatic potential, HSE06's valence-band top lies 0.87 eV below r²SCAN's, and its conduction-band bottom 0.18 eV above r²SCAN's, whose gap is 5.62 eV with the supercell's settings. Unless it is said below, a deep level stays put while those edges move, so its depth changes by that edge's shift.", "The defect's levels aren't settled, since at a charge of −1 a run didn't finish or didn't settle.", "The study goes on without counting those runs of the defect, so none of the numbers below is settled. As the Fermi level rises through the gap, the defect's charge goes from +2 to +1, then 0, then −1, then −2. (+2/+1) lies 0.03 eV above the valence-band top and 6.64 eV below the conduction-band bottom. (+1/0) lies 1.25 eV above the valence-band top and 5.42 eV below the conduction-band bottom. (0/−1) lies 3.89 eV above the valence-band top and 2.78 eV below the conduction-band bottom. (−1/−2) lies 4.07 eV above the valence-band top and 2.60 eV below the conduction-band bottom. But one of the defect's orbitals is on the border between those that move with their band edge and those that don't, which leaves its level (+2/+1) unsettled.", "At a charge of −2, it has 4 Mg at 1.98 to 2.03 Å and 1 O at 2.31 Å. At a charge of −1, with one unpaired electron and 84% of the atoms' spin on one O, it has 4 Mg at 2.04 to 2.45 Å and 3 O at 2.29 to 2.37 Å. At a charge of 0, it has 1 O at 1.49 Å. At a charge of +1, with one unpaired electron and 72% of the atoms' spin on two O, it has 1 O at 1.37 Å. At a charge of +2, it has 1 O at 1.41 Å.", "Formation energy, not settled: 3.24 eV with the Fermi level in mid-gap (1.96 eV at the valence-band top and −2.14 eV at the conduction-band bottom), under the conditions of growth that favour the defect most, with a chemical potential, counted from the element at 0 K, of −1.22 eV for O, in equilibrium with solid Mg₁₄Si₅O₂₄, solid MgSiO₃ from the Materials Project and solid Mg₃₂Si₁₆O₆₃(O₂). Under the conditions that favour it least, it costs 2.13 eV more. Where the energy is below zero, the defect would form until it had moved the Fermi level. These energies put the crystal 38 meV per atom above its competing phases of other formulas, so it is taken as level with them, which narrows the chemical potentials' range or fixes them.", "At a charge of −1 the defect can capture a hole from the valence-band top, which frees 3.89 eV. Its luminescence isn't settled, since its levels aren't, so these numbers are only for information. The atoms then move, by 6.4 amu^½ Å in mass-weighted distance, and give 3.63 eV to phonons, so the emission peaks at 0.26 eV. Of that relaxation, 0.40 eV is the correction for the cell's size, mostly for the ions' polarisation beyond it. The motion and its forces are only those within the cell. By the forces that set off that motion, the phonons' mean energy is 22 meV, and so the Huang–Rhys factor is 164. That makes the band 0.67 eV wide at half its height in the cold, and 1.05 eV at 300 K. The two states' parabolas cross 0.00 eV up, which is the classical barrier to capture without light. Any error in HSE06's gap passes into these energies.", "At a charge of −1 at least one starting structure didn't settle, or rearranged the whole cell, and is left out. That near the valence-band top, and at so high a charge, (+2/+1) may not lie in the gap at all, given the error of the correction for the cell's size.", "The remaining notes are on the crystal's structure and ground state.", "The crystal lies 66 meV per atom above another structure of this formula, a measured one (COD 9014297) in space group Pnma."]}, "run_times": {"this_property": ["Our DFT code, r²SCAN single point (14 atoms, 80 k-points): 6 s on 4 vCPUs (AMD EPYC).", "Our DFT code, HSE06 single point (14 atoms, 48 k-points): 13 s on 16 vCPUs (AMD EPYC).", "Our DFT code, r²SCAN single point with band energies (14 atoms, 150 k-points, bands at 4 k-points): 9 s on 4 vCPUs (AMD EPYC).", "Our DFT code, r²SCAN DFPT Γ-point phonons, permittivity and Born charges with their ground state (14 atoms, 80 k-points, further k-points of its own for the field's response): 19 s on 16 vCPUs (AMD EPYC).", "pydefect, finite-size charge corrections, 14 runs: 2 to 4 s each on 4 vCPUs, summing to 39 s.", "Its runs, timed or not, include those on the perfect crystal, and any on an element, but not those behind its hull of competing phases."]}}